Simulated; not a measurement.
{"formula": "FePdIrO6", "space_group": "P-31c", "property": "magnetic moments under pressure", "method": {"name": "r²SCAN+U (U = 2.5 eV on Fe), from cells of slightly less and more volume with the shape and atoms relaxed, at 0 K", "program": "dft", "known_error": "In our tests of r²SCAN on three strongly magnetic metals, the net moment's fall with pressure was within 12% of the measured one in two of them, but three times too small in YFe₂, and in 29 crystals whose d ln m/d ln V was 1 or more, another meta-GGA found no magnetic order in half, and typically differed by a factor of two in the rest."}, "notes": ["The values leave out spin–orbit coupling.", "The remaining notes are on the crystal's structure and ground state.", "The magnetic orders were compared without spin–orbit coupling, which is strong on Ir, and can change which is lowest.", "r²SCAN+U can choose the wrong magnetic order, or give one to a crystal that really has none."], "caution": "The crystal's structure or ground state is in some doubt; see the notes after the results.", "values": {"log_moment_slope_with_log_volume": 0.56, "hydrostatic_bulk_modulus_GPa": 186}, "structure": {"cell": {"a": 5.028, "c": 8.585}, "sites": [["Fe", "2c", "1/3", "2/3", 0.25], ["Pd", "2b", 0, 0, 0], ["Ir", "2d", "2/3", "1/3", 0.25], ["O", "12i", 0.0034, 0.3489, 0.6268]], "relaxed_in": "r²SCAN+U (U = 2.5 eV on Fe)", "starting_structure": "a calculated one from the Alexandria database"}, "ground_state": {"method": "r²SCAN+U", "program": "dft", "energy_above_hull_meV_per_atom": 84, "magnetic_order": "ferrimagnetic"}, "notes_on_the_results": {"notes": ["With 2% less and more volume (steps of 0.02 in ln V), and the shape and atoms relaxed, in the same magnetic order, the pressure changes by +3.94 and −3.51 GPa, which is a bulk modulus of 186 GPa. Each 1% of volume changes a by 0.24% and c by 0.53%.", "The integral of the spin density's size, which is 0.64 μB per atom, changes by −1.06% when squeezed and by +1.16% when stretched, so d ln m/d ln V is 0.56. The net moment changes by +0.002 and −0.001 μB per formula unit.", "The remaining notes are on the crystal's structure and ground state.", "The crystal comes out as a metal with its U, which suits insulators: a U favours moments, and an order of charges or orbitals that would open a gap can be missed."]}, "run_times": {"this_property": ["r²SCAN+U relaxation in a fixed cell, 5 runs (18 atoms, 600 k-points, spin-polarised): from 22 s (3 steps) to 85 s (4 steps) on 16 vCPUs, summing to 4.2 min."]}}